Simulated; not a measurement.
{"formula": "Zr2VS4", "space_group": "C2/m", "property": "plasma frequency and Fermi velocity", "method": {"name": "r²SCAN", "program": "The DFT code and BoltzTraP2 26.3.1", "known_error": "In our tests on 28 metals, its plasma frequencies missed the measured ones by 13% in the median and were mostly too high, most of all in the magnets Fe and FeSn, at 1.7 and 2.6 times the measured."}, "notes": ["BoltzTraP2 interpolated the bands from 1621 irreducible k-points. The sums over the Fermi surface are at 300 K, without spin–orbit coupling, averaged over magnetic domains. The plasma frequency is Drude's, unscreened. All electrons are taken to have one mean free path λ, which isn't calculated. Correlations that make electrons heavier are left out.", "These are the figures of the magnetic order that is given, and can change much with that order.", "The remaining notes are on the crystal's structure and ground state.", "Without a U, r²SCAN can turn an insulating sulfide or selenide with moments into a metal, as r²SCAN did GaV₄S₈ in our tests, though most such metals had no gap in HSE06 either.", "r²SCAN can give a metal moments that are too large, or that the real one lacks, and can choose the wrong order."], "values": {"plasma_frequency_eV": 2.44, "rms_fermi_velocity_1e5_m_per_s": 3.48, "resistivity_times_mean_free_path_1e-16_ohm_m2": 31.3, "lowest_plasma_frequency_eV": 1.59, "highest_plasma_frequency_eV": 2.87, "resistivity_times_mean_free_path_along_best_axis_1e-16_ohm_m2": 24.1, "resistivity_times_mean_free_path_along_worst_axis_1e-16_ohm_m2": 56.9}, "structure": {"cell": {"a": 13.625, "b": 3.533, "c": 6.251, "beta": 117.4}, "sites": [["Zr", "4i", 0.2578, 0, 0.2466], ["V", "2a", 0, 0, 0], ["S", "4i", 0.1166, 0, 0.7948], ["S", "4i", 0.3781, 0, 0.7179]], "relaxed_in": "r²SCAN", "starting_structure": "a calculated one from the Alexandria database"}, "ground_state": {"method": "r²SCAN", "program": "dft", "energy_above_hull_meV_per_atom": 27, "magnetic_order": "antiferromagnetic"}, "notes_on_the_results": {"notes": ["The plasma frequency is 2.87 eV along b, 2.66 at 9° from c and 1.59 at 9° from the normal to the bc plane, with a root mean square of 2.44. On their own k-mesh, these sums have 0.36 states per eV and atom at the Fermi level.", "The resistivity times λ is 24.1 × 10⁻¹⁶ Ω m² along b, 27.2 at 11° from c and 56.9 at 11° from the normal to the bc plane, with a harmonic mean of 31.3."]}, "run_times": {"this_property": ["r²SCAN single point with band energies, 11 runs (28 atoms, 192 k-points, spin-polarised): from 3.3 min (bands at 71 k-points) to 8.3 min (bands at 405 k-points) on 16 vCPUs (Intel Xeon), summing to 63 min.", "BoltzTraP2, band interpolation and Boltzmann transport, 4 runs (28 atoms, 18 bands): from 4 s (71 irreducible k-points) to 13 s (1,621 irreducible k-points) on 4 vCPUs (AMD EPYC), summing to 27 s.", "Together these used 17 vCPU-hours."]}}